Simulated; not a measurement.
{"formula": "NiMn3O8", "space_group": "R-3m", "property": "magnetic ordering temperature, exchange couplings and magnons", "method": {"name": "r²SCAN+U (U = 2.4 eV on Ni and 1.7 eV on Mn) fit to collinear orders' energies, with a classical Monte Carlo", "program": "The DFT code and UppASD 6.0.2", "known_error": "On oxides and fluorides with a U it was mostly too low, and came within a quarter of the measured ordering temperature for 7 of 9 in our first test but only 1 of 11 in a second, where it gave 0.1 to 2 times the measured one, and it was far too high for a ferromagnetic iodide."}, "notes": ["The couplings are from the energies of collinear orders, with the relaxed crystal held. 17 runs were made, in cells of up to 24 atoms. The k-meshes have 32 to 64 points.", "The magnons are from linear spin-wave theory without anisotropy.", "The Curie–Weiss temperature is much rougher than an ordering temperature, and can have the wrong sign where couplings compete.", "A coupling's neighbours are the number of such pairs that an atom of its first site has, on average.", "With the same couplings, quantum spins S would have mean-field and Curie–Weiss temperatures (S + 1)/S times as large as these classical ones.", "With a U the couplings and magnons may still be too strong. Classical spins order too low, which can hide that in the temperature.", "The remaining notes are on the crystal's structure and ground state.", "In our tests on oxides, the gap in r²SCAN with a U missed measured ones by 0.5 eV on average, and was about as often too wide as too narrow.", "r²SCAN+U can choose the wrong magnetic order, or give one to a crystal that really has none."], "caution": "Some of these results are doubtful; see the notes after them.", "values": {"neel_temperature_K": 29, "mean_field_temperature_K": 63, "curie_weiss_temperature_K": 43, "model_keeps_the_order": true, "magnon_bandwidth_meV": 22, "fastest_magnon_speed_km_per_s": 1.2, "slowest_magnon_speed_km_per_s": 0.56, "mean_spins_with_what_they_induce_μB": {"Mn": 3.0}, "chief_couplings": [{"pair": "Mn–Mn", "distance_Å": 2.85, "neighbours": 4, "spins": "parallel", "J_meV": 4.6}, {"pair": "Mn–Mn", "distance_Å": 4.84, "neighbours": 4, "spins": "opposed", "J_meV": 0.59}, {"pair": "Mn–Mn", "distance_Å": 4.94, "neighbours": 4, "spins": "parallel", "J_meV": 0.4}, {"pair": "Mn–Mn", "distance_Å": 5.62, "neighbours": 2, "spins": "opposed", "J_meV": -2.65}, {"pair": "Mn–Mn", "distance_Å": 5.62, "neighbours": 4, "spins": "opposed", "J_meV": -0.11}, {"pair": "Mn–Mn", "distance_Å": 5.71, "neighbours": 4, "spins": "parallel", "J_meV": -1.58}, {"pair": "Mn–Mn", "distance_Å": 6.3, "neighbours": 8, "spins": "opposed", "J_meV": 0.1}]}, "structure": {"cell": {"a": 5.706, "c": 13.668}, "sites": [["Ni", "3a", 0, 0, 0], ["Mn", "9d", 0.5, 0, 0.5], ["O", "6c", 0, 0, 0.2373], ["O", "18h", 0.1468, 0.8532, 0.0866]], "relaxed_in": "r²SCAN+U (U = 2.4 eV on Ni and 1.7 eV on Mn)", "starting_structure": "a calculated one from the Alexandria database"}, "ground_state": {"method": "r²SCAN+U", "program": "dft", "energy_above_hull_meV_per_atom": 122, "magnetic_order": "antiferromagnetic"}, "notes_on_the_results": {"notes": ["They are fitted to E = −Σ J e·e over pairs of unit vectors, so a positive J favours parallel spins. There are 8 couplings, out to 6.3 Å, which take in those of longer bonds. Of the couplings, 1 is too small to tell from none, and taken as none. The fit misses the energies by 0.04 meV per spin, where those energies span 18 meV per spin.", "All of one atom's couplings add up to: Mn +16.3 meV. In such a sum each counts as positive where it favours this order. In the model, parallel spins lie 2.6 meV per spin above this order, with the structure held.", "In the model this order is stable against every small turn, so no spiral, canting or other order lies lower.", "Couplings that oppose this order cancel 37% of those that favour it. The Monte Carlo's figure is sensitive to errors in that share.", "The remaining notes are on the crystal's structure and ground state.", "Another structure of this formula, one from the Materials Project in space group R-3m too but with its atoms arranged differently, lies 9 meV per atom below the crystal."]}, "run_times": {"this_property": ["r²SCAN+U single point, 15 runs (spin-polarised): from 10 s (12 atoms, 4×4×4 k-mesh) to 66 s (24 atoms, 36 k-points) on 4 vCPUs (Intel Xeon), summing to 8.6 min.", "r²SCAN+U single point, 2 runs (24 atoms, spin-polarised): 14 s (32 k-points) and 16 s (36 k-points) on 16 vCPUs (Intel Xeon).", "UppASD, classical Heisenberg Monte Carlo temperature scan with the model's ground state and spin waves (6 spins and 90 couplings per cell, supercells of some thousands of spins): 18 s on 16 vCPUs (Intel Xeon).", "Together these used 47 vCPU-minutes."]}}